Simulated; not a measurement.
{"formula": "Rb2KVF6", "space_group": "P-1", "property": "relaxed structure and formation energy", "method": {"name": "r²SCAN+U (U = 1 eV on V)", "program": "dft", "known_error": "On oxides and halides with a U in our tests, it missed measured formation enthalpies by 0.03 eV per atom and volumes by 1% on average. Its competing phases and elements may have used any of our builds. Put on one zero, their energies agreed within 0.13 meV per atom in nine of ten, but about one magnetic run in fifty ended in another state."}, "notes": ["A learned potential took the relaxation's first steps, and DFT finished it. No distortion of lower symmetry was looked for, except any that an order of spins or orbitals brings, so the crystal may be unstable against one.", "The hull is built from a list of measured and predicted phases of these elements, in the same method. Most of those were relaxed by a learned potential and then loosely by DFT, which in a few left the potential's cell as it was.", "The energies of the metals with a U, and of O₂, F₂ and Cl₂, each have a shift that is fitted to measured formation enthalpies.", "In our tests on fluorides of Cr and Co, the method favoured the metal's higher valence by about 0.2 eV per metal atom, which bears on the energy above the hull.", "A label such as F1 counts that element's sites, in the structure's order.", "The formation energy is relative to bcc Rb, bcc K, V's fitted energy and F₂'s fitted energy.", "In our tests on five chlorides and bromides, the gap in r²SCAN with a U was up to 1.5 eV too narrow. We have tested no fluoride, whose gap may be several eV too narrow.", "r²SCAN+U can choose the wrong magnetic order, or give one to a crystal that really has none.", "With a U, an order of the d orbitals can distort a crystal far more than it really does."], "caution": "Some of these results are doubtful; see the notes after them.", "values": {"formation_energy_eV_per_atom": -3.173, "energy_above_hull_meV_per_atom": 0, "band_gap_eV": 1.85, "gap_is_direct": false, "least_direct_gap_eV": 1.89, "density_g_per_cm3": 3.58, "volume_Å3_per_atom": 17.41, "magnetic_order": "ferromagnetic", "kind_of_order_is_decided_in_this_method": false, "net_moment_μB_per_formula_unit": 2.0, "dimensions_of_bonding": 3, "is_polar": false, "nearest_neighbours_Å": {"V–F": 1.94, "K–F": 2.53, "Rb–F": 2.87}, "neighbours": {"Rb": "12 F at 2.87 to 3.51 Å [distorted RbF₁₂ cuboctahedron]", "K": "6 F (4 at 2.53 and 2 at 2.54 Å) [KF₆ octahedron, angles 87 to 93°]", "V": "6 F (4 at 1.94 and 2 at 1.95 Å) [VF₆ octahedron]", "F1": "1 V at 1.94 Å, 1 K at 2.53 Å and 4 Rb (2 at 2.88 to 2.94 and 2 at 3.32 to 3.51 Å)", "F2": "1 V at 1.95 Å, 1 K at 2.53 Å and 4 Rb at 2.95 to 3.37 Å", "F3": "1 V at 1.94 Å, 1 K at 2.54 Å and 3 Rb (1 at 2.87, 1 at 3.02 and 1 at 3.27 Å)"}, "shortest_distances_of_other_pairs_Å": {"Rb–V": 3.77, "Rb–K": 3.83}, "lowest_mixture_of_other_formulas": [{"formula": "Rb3VF6", "space_group": "P2_1/c", "share_of_atoms": 0.667, "formation_energy_eV_per_atom": -3.147, "structure_is_by_analogy": true}, {"formula": "K3VF6", "space_group": "P2_1/c", "share_of_atoms": 0.333, "formation_energy_eV_per_atom": -3.169, "structure_is_by_analogy": true}], "energy_above_that_mixture_meV_per_atom": -19}, "measured": ["Measured on Rb2KVF6 (elpasolite, Fm-3m): density 3.59 g/cm³ (powder).", "Measured on KRb2VF6 (Fm-3m): volume 17.36 Å³/atom (diffraction)."], "structure": {"cell": {"a": 6.21, "b": 6.213, "c": 6.281, "alpha": 60.96, "beta": 89.97, "gamma": 60.09}, "sites": [["Rb", "2i", 0.2503, 0.5021, 0.7418], ["K", "1a", 0, 0, 0], ["V", "1f", 0.5, 0, 0.5], ["F", "2i", 0.2479, 0.9913, 0.3267], ["F", "2i", 0.2615, 0.436, 0.3074], ["F", "2i", 0.3407, 0.9628, 0.7712]], "relaxed_in": "r²SCAN+U (U = 1 eV on V)", "before_relaxation": {"source": "a calculated one from the Alexandria database", "space_group": "I4/m", "cell": {"a": 6.303, "c": 9.248}, "sites": [["Rb", "4d", 0, 0.5, 0.25], ["K", "2a", 0, 0, 0], ["V", "2b", 0, 0, 0.5], ["F", "4e", 0, 0, 0.2801], ["F", "8h", 0.2343, 0.3378, 0]]}}, "notes_on_the_results": {"notes": ["The lowest orders that were compared lie within 1 meV per magnetic atom of each other, so in this method the crystal would order only below about 10 K, if at all, unless other pairs of spins couple more strongly.", "The crystal's relaxation began in space group I4/m with 10 atoms in the primitive cell, and didn't keep that symmetry.", "Another structure of this formula, one from Alexandria in space group P2_1/c, is level with the crystal, and has nearly the same volume.", "Another structure of this formula, a measured one (COD 1534153) in space group Fm-3m, lies 3 meV per atom above the crystal, which counts as a tie, and has nearly the same volume.", "The magnetic order is undecided, since the lowest states are too close to rank with confidence.", "Occupations of the d shells' natural orbitals, out of 1 for each spin, with U = 1 eV on V: V, majority 0.99 × 2, 0.20 × 2, 0.11 and minority 0.18 × 2, 0.09, 0.07 × 2.", "The electrons with a U may settle in several states, and this is the lowest that a search found in this cell. The orbitals with a U have less symmetry than the starting structure, and the atoms were free to follow.", "The band gap is indirect, from the zone-boundary point k = (0.5, 0, −0.5) to Γ. Both edges of the gap belong to the majority spin. The least direct gap within one spin lies at the zone-boundary point k = (0.5, 0, −0.5). Here k is in the reciprocal axes of the conventional cell."]}, "run_times": {"relaxation_and_ground_state": ["The learned potential PET-OMat, first guess at the structure, which DFT may not use (10 atoms): 5 s on 4 vCPUs (AMD EPYC).", "r²SCAN+U single point, 11 runs (10 atoms): from 10 s (48 k-points, light settings) to 29 s (48 k-points, spin-polarised) on 4 vCPUs (Intel Xeon), summing to 3.2 min.", "r²SCAN+U single point, 8 runs (20 atoms, spin-polarised): from 4 s (24 k-points, light settings) to 38 s (108 k-points) on 16 vCPUs, summing to 2.1 min.", "r²SCAN+U search for the lowest filling of the orbitals, 3 runs (10 atoms, spin-polarised, light settings): from 19 s (3×3×3 k-mesh) to 2.1 min (16 k-points) on 4 vCPUs (Intel Xeon), summing to 3.8 min.", "r²SCAN+U relaxation, 4 runs (10 atoms, spin-polarised): from 21 s (48 k-points, 6 steps) to 44 s (60 k-points, 7 steps) on 16 vCPUs (Intel Xeon), summing to 2.1 min.", "r²SCAN+U single point with band energies, 2 runs (10 atoms, 6×6×6 k-mesh, spin-polarised): 23 s (bands at 52 k-points) and 26 s (bands at 228 k-points) on 16 vCPUs (Intel Xeon).", "Together these used 1.8 vCPU-hours."]}}